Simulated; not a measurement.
{"formula": "Sc3AgGa5", "space_group": "P-62m", "property": "electric field gradients and quadrupole couplings", "method": {"name": "r²SCAN", "program": "dft", "known_error": "In our tests on 74 crystals, 83 quadrupole couplings of various elements lay typically 10% from the measured ones, and within 25% four times in five, though small ones can be far off."}, "notes": ["The gradients are for atoms at rest. Vzz is the tensor's principal value of largest size. A coupling is the size of eQVzz/h, for the isotope's tabulated quadrupole moment Q (Stone, IAEA, INDC(NDS)-0833, 2021). A site's number counts its element's sites in the structure's order."], "caution": "Some of these results are doubtful; see the notes after them.", "structure": {"cell": {"a": 6.668, "c": 4.158}, "sites": [["Sc", "3f", 0.4294, 0, 0], ["Ag", "1a", 0, 0, 0], ["Ga", "2d", "1/3", "2/3", 0.5], ["Ga", "3g", 0.748, 0, 0.5]], "relaxed_in": "r²SCAN", "starting_structure": "a guess, made by putting other elements into another crystal's structure, and relaxing or resizing it with learned potentials"}, "values": {"sites": {"Sc": {"Vzz_1e21_V_per_m2": -2.42, "asymmetry": 0.32, "isotope": "45Sc", "quadrupole_coupling_size_MHz": 12.9, "highest_NQR_line_MHz": 2.72}, "Ag": {"Vzz_1e21_V_per_m2": -1.34, "asymmetry": 0.0}, "Ga1": {"Vzz_1e21_V_per_m2": -7.19, "asymmetry": 0.0, "Vzz_axis": "along c", "isotope": "69Ga", "quadrupole_coupling_size_MHz": 29.7, "highest_NQR_line_MHz": 14.9}, "Ga2": {"Vzz_1e21_V_per_m2": -3.39, "asymmetry": 0.65, "Vzz_axis": "along c", "isotope": "69Ga", "quadrupole_coupling_size_MHz": 14.0, "highest_NQR_line_MHz": 7.49}}}, "ground_state": {"method": "r²SCAN", "program": "dft", "energy_above_hull_meV_per_atom": 0, "magnetic_order": "none"}, "notes_on_the_results": {"notes": ["By Löwdin's projections, Ga1's p orbital along the axis of Vzz holds 1.04 electrons, and the two across it 0.78 each on average; Ga2's p orbital along the axis of Vzz holds 0.99 electrons, and the two across it 0.76 each on average. These counts move charge from anions to cations, so they compare only between sites with like neighbours, and to about 0.03 electron. In our tests such counts followed large changes of a gradient, but not always those of about 10%.", "At Sc and Ag, a coarser mesh of k-points may change the gradient by up to a quarter, or by 0.04 × 10²¹ V/m² where it is small."]}, "run_times": {"this_property": ["r²SCAN single point with electric field gradients (9 atoms, 2,880 k-points): 20 s on 16 vCPUs (AMD EPYC).", "r²SCAN single point with electric field gradients (9 atoms, 1,500 k-points): 39 s on 4 vCPUs (AMD EPYC).", "r²SCAN single point (9 atoms, 768 k-points): 34 s on 4 vCPUs (AMD EPYC).", "Together these used 10 vCPU-minutes."]}}